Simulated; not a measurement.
{"molecule": "RhCl(CO)", "what": "The cross section and rate for the ionisation of carbonylchlororhodium by electrons, with its polarisability, in the gas", "formula": "CClORh", "ligands": {"CO": "carbonyl"}, "about": "Each species is calculated as one molecule in vacuum, in its lowest form found. Molecules are chosen to fill series, and some have never been made.", "series": ["The ions of MCl(CO), in the gas", "The ions of Rh(CO)X, in the gas", "The ions of RhCl(CO)ₙ, in the gas"], "method": {"structure": "The lowest form found of the neutral, a triplet, from starts that the learned potential OrbMol-v2 proposed. It was relaxed in ωB97X-D3(BJ), in PySCF.", "cross_section": "The binary-encounter-Bethe (BEB) model of Kim and Rudd (Phys. Rev. A 50, 3954), a formula with no fitted constant, on the binding and kinetic energies of Hartree–Fock orbitals from PySCF 2.15.1. Those are in def2-TZVP. The level with the largest share (95%) of the orbital that ωB97X-D3(BJ)'s ion lacks is moved to ωB97M-V's vertical ionisation energy, as is any that lies above that, and the others keep Hartree–Fock's energies, which are often too deep. The rates depend strongly on those levels, so they're rougher than the peak. It's the total over all the ions that a collision gives, but leaves out excitation followed by autoionisation. Orbitals of like energies are listed together. Atoms beyond Ne have that basis uncontracted, and SBKJC core potentials, after Huo and Kim (Chem. Phys. Lett. 319, 576). Ionisation from those cores is left out.", "on_G₀W₀'s_levels": "The same sum, on ωB97X-D3(BJ)'s orbitals in that basis, with their binding energies from PySCF's G₀W₀ (density-fitted, by analytic continuation), and with no level moved. Each estimates a band of the photoelectron spectrum, without spin–orbit coupling, though beyond about 20 eV a real band often breaks up into satellites. Levels that DFT puts deeper than 40 eV only keep DFT's energies, and are marked so. A level's make-up is Löwdin's, in the free atoms' orbitals. Each spin has levels of its own, which only roughly stand for the ion's multiplets.", "dipole_and_polarisability": "ωB97M-V without its VV10 term, in PySCF, with all electrons in x2c-TZVPPall and diffuse functions. The polarisability is the electronic part alone, from the dipole in small static fields."}, "checks_against_measurements": ["On 1 measured peak cross section of a transition metal's compound, BEB on Hartree–Fock's levels is off by 0.30 Å² (2.0%), but that is too few to judge. BEB on G₀W₀'s levels is off by 9.7%.", "The rates, and the cross sections away from the peak, aren't checked.", "On 23 measured first photoelectron bands of transition metals' compounds (mostly closed shells), G₀W₀ is off by a mean of 0.25 eV (2.6%) and at most 0.7 eV, which passes the limit of 5% that was set beforehand. Their deeper levels aren't checked.", "On 16 measured polarisabilities (of hydrides, halides, three metallocenes and OsO4), ωB97M-V is off by a mean of 0.31 Å³ (3.6%), which passes the limit of 6% that was set beforehand, as do its trends. It had no case like this one, so this counts as unchecked."], "doubts": ["Some of these results are doubtful; see the notes after them."], "vertical_ionisation_energy_eV": {"ωB97M-V": 9.68, "PBE0-D3(BJ)": 9.62, "r²SCAN-D4": 9.61, "B2GP-PLYP-D3(BJ)": 9.72, "CCSD(T)": 9.72}, "Hartree–Fock_orbitals_[binding_eV,kinetic_eV,electrons]": [[10.3, 36.1, 2, "moved to the ionisation energy"], [10.5, 29.7, 2], [10.9, 34.5, 1], [12.1, 26.2, 1], [12.6, 76.5, 1], [13.0, 57.6, 2], [13.2, 49.0, 1], [13.9, 76.3, 1], [14.1, 66.8, 2], [15.0, 77.6, 1], [18.8, 52.2, 5], [19.6, 53.8, 1], [23.1, 69.2, 2], [27.3, 15.3, 2], [42.4, 78.1, 2], [63.6, 65.2, 3], [67.7, 64.9, 3], [101.4, 43.3, 1], [104.7, 43.1, 1], [310.9, 436.2, 2], [563.4, 794.4, 2]], "BEB_cross_section_Å²": {"10 eV": 0.0418, "12 eV": 0.56, "15 eV": 1.84, "20 eV": 4.03, "30 eV": 7.28, "50 eV": 10.0, "70 eV": 10.7, "100 eV": 10.6, "200 eV": 8.75, "500 eV": 5.32, "1000 eV": 3.27}, "its_peak": {"eV": 80, "Å²": 10.8}, "BEB_rate_coefficient_for_Maxwellian_electrons_m³_per_s": {"kT = 2 eV": {"value": 3e-16, "with_the_methods'_highest_and_lowest_ionisation_energies": [3e-16, 3.1e-16]}, "kT = 3 eV": {"value": 2.4e-15, "with_the_methods'_highest_and_lowest_ionisation_energies": [2.4e-15, 2.4e-15]}, "kT = 5 eV": {"value": 1.5e-14, "with_the_methods'_highest_and_lowest_ionisation_energies": [1.5e-14, 1.5e-14]}, "kT = 10 eV": {"value": 7.5e-14, "with_the_methods'_highest_and_lowest_ionisation_energies": [7.5e-14, 7.5e-14]}}, "on_G₀W₀'s_levels": {"G₀W₀_levels_[binding_eV,kinetic_eV,electrons,make-up]": [[9.7, 40.0, 2, "69% Cl 3p, 24% Rh 4d"], [10.0, 34.7, 2, "80% Cl 3p"], [10.3, 41.0, 1, "36% Cl 3p, 33% Rh 4d"], [10.6, 75.2, 1, "100% Rh 4d"], [11.6, 29.1, 1, "83% Cl 3p"], [11.6, 53.7, 2, "65% Rh 4d, 29% Cl 3p"], [11.7, 75.6, 1, "100% Rh 4d"], [12.1, 41.8, 1, "51% Cl 3p, 25% Rh 4d"], [12.3, 61.0, 2, "75% Rh 4d"], [12.5, 76.9, 1, "100% Rh 4d"], [17.1, 53.9, 6, "52% O 2p, 27% C 2p"], [20.1, 67.6, 2, "45% O 2p, 24% C 2s"], [23.3, 15.5, 2, "92% Cl 3s"], [36.1, 79.3, 2, "57% O 2s"], [57.3, 65.5, 3, "99% Rh 4p", "DFT's"], [59.0, 65.4, 3, "99% Rh 4p", "DFT's"], [91.5, 43.9, 2, "98% Rh 4s", "DFT's"], [284.1, 435.4, 2, "99% C 1s", "DFT's"], [526.3, 793.7, 2, "100% O 1s", "DFT's"]], "BEB_cross_section_Å²": {"10 eV": 0.0323, "12 eV": 0.727, "15 eV": 2.44, "20 eV": 5.01, "30 eV": 8.7, "50 eV": 11.7, "70 eV": 12.4, "100 eV": 12.2, "200 eV": 9.94, "500 eV": 5.99, "1000 eV": 3.67}, "its_peak": {"eV": 77, "Å²": 12.4}, "BEB_rate_coefficient_for_Maxwellian_electrons_m³_per_s": {"kT = 2 eV": 3.9e-16, "kT = 3 eV": 3.1e-15, "kT = 5 eV": 1.9e-14, "kT = 10 eV": 9e-14}, "agreement": "Its first level, at 9.73 eV, is within 1% of ωB97M-V's vertical ionisation energy without its spin–orbit shift. Its peak is 15% above that on Hartree–Fock's levels, and its rate at kT = 3 eV is 29% above theirs."}, "in_ωB97M-V": {"dipole_moment_D": 4.21, "mean_polarisability_Å³": 9.64}, "atoms_in_ωB97X-D3(BJ)_Å": "Rh 0.000 0.000 0.000; Cl 1.455 -1.387 1.075; C -1.223 1.166 -0.910; O -1.945 1.853 -1.448", "notes_on_the_results": {"doubts": ["The singlet of RhCl(CO) lies too close to its triplet to be sure of its spin."]}, "run_times": ["ωB97X-D3(BJ) relaxations of a neutral species, with its vibrations, and its single points in four functionals and with spin–orbit coupling, and its ions at that structure, its Hartree–Fock orbitals and its dipole in small fields, in PySCF (4 atoms): 1,213 s on 4 vCPUs (Intel Xeon).", "ωB97X-D3(BJ) single points of a neutral and its cation, with the neutral's Hartree–Fock orbitals and G0W0 levels, in PySCF (4 atoms): 34 s on 4 vCPUs (AMD EPYC)."]}